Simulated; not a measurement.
{"material": "amorphous SiO₂/largely crystalline HfO₂ with an oxide layer of 50% Ga and 50% Po", "family": "dipole layers between amorphous silica and largely crystalline hafnia", "design": {"dopant": "Ga", "codopant": "Po", "share": 50}, "added_cations_1e14_per_cm2": {"Ga": 3.63, "Po": 3.63}, "method": "Learned potentials made this structure. NEP89 quenched the two films, and PET-MAD relaxed them, and then, with every mass set to 25 u, melted the middle of the stack at 5000 K, held it at 3200 K for 4.5 ps, cooled it to 1400 K in 9 ps and then to 100 K, and relaxed it. r²SCAN at 500 eV (PAW, Γ point, dipole correction) then relaxed it for up to 12 steps, towards 0.12 eV/Å. Atoms tagged 0 stayed where the potentials put them, and those tagged 2 moved as one body. The undoped stacks' and crystalline oxides' values were calculated beforehand in the DFT code, with the same PAW files. A threshold shift is the vacuum step of a blank, which is the same stack with a layer of HfO₂, less this stack's.", "check_against_measurements": "This method missed its check: for six elements, differences between mean shifts were 0.32 V off, where 0.25 was allowed and predicting no change gives 0.44. That supports a large change's direction, and not its size. The other quantities are unchecked. No measured shift was compared for Ga. No measured shift was compared for Po.", "limits": "There is no silicon channel, gate metal or fixed charge, and the layer was put at the interface by hand. The potentials have no explicit long-range electrostatics. PET-MAD's energies favour large dipoles more than r²SCAN's do, so it probably exaggerates differences between layers. The slab's free faces can set its gap. The melt's height is fixed by an assumed volume for each oxide, which the added thickness mostly repeats.", "note": "This is one small glass. Its step scatters from glass to glass by 0.6 to 1.2 V, depending on the layer, so only the mean of many is a prediction. A state's shares are as the DFT code divides it among the atoms, and another division would give other shares.", "zero_of_the_shifts": "The blank only adds HfO₂ to HfO₂, which should shift nothing, yet its vacuum step lies 0.26 ± 0.05 V from that of the stack with no layer, for an unknown cause. So the zero of these shifts is unsure by about that much, and those from the blank were mostly more negative than the measured ones.", "threshold_shift_of_all_cells_V": {"mean": -0.516, "standard_error": 0.066, "cells": 127, "mean_from_the_stack_with_no_layer": -0.252}, "r2SCAN": {"vacuum_step_hafnia_less_silica_eV": -0.155, "slab_gap_eV": 2.691, "highest_filled_state_shares": {"Si": 0.0, "O": 0.96, "Hf": 0.04, "Po": 0.0, "Ga": 0.0}, "lowest_empty_state_shares": {"Si": 0.02, "O": 0.46, "Hf": 0.0, "Po": 0.48, "Ga": 0.03}, "threshold_shift_V": -1.086, "largest_force_left_eV_per_angstrom": 0.095, "dopants": {"Ga": {"effective_coordination_number": 4.62, "oxygen_bond_angstrom": 1.918, "share_of_its_oxygens_on_Si": 0.22, "share_of_its_oxygens_on_Hf": 0.78}, "Po": {"effective_coordination_number": 4.19, "oxygen_bond_angstrom": 2.109, "share_of_its_oxygens_on_Si": 0.29, "share_of_its_oxygens_on_Hf": 0.59}}, "Si_O_Si_bridges": 43, "oxygens_on_one_Si": 10, "O_O_bonds": 0}, "structure_from_the_learned_potentials": {"cell_angstrom": [10.5, 10.5, 29.0], "elements": "Si Si O O O O Si Si O Si Si Si O O Si O O O O O Si Si Si O Si Si O O Si Si O Si O O O O O Si Si O O O O O O O O O O O Si O Si O O O Si O O O Si O O O O O O O O Si Si O O O O O Hf Hf Hf O O O Hf O O O O O Hf O Hf O Hf O O O O Hf O O Hf O Hf Hf Hf O O Hf Hf O Hf O O O O O Hf O O O O O Hf Hf Hf O Hf O Hf O O O O O O Hf O O O O O Hf O Hf O Po O O O O O O Ga O Po Po O Ga O O Po Ga O O Ga O", "tags": "1110111010001000001010101001111100010000111001100100101001011110011001011121111112121222212121211222122211121122221211122121211222111122222211211111111111111111111111", "positions_angstrom": [[2.916, 1.425, 14.519], [8.025, 1.113, 9.12], [1.815, 5.653, 9.489], [2.651, 1.291, 7.167], [7.61, 4.039, 16.785], [6.406, 0.454, 13.851], [5.586, 9.64, 13.328], [8.625, 1.405, 6.057], [8.631, 7.237, 14.884], [2.862, 2.906, 7.097], [1.826, 6.92, 8.45], [10.411, 3.842, 6.008], [5.621, 6.88, 11.76], [6.499, 3.457, 7.331], [7.624, 4.631, 7.375], [4.256, 3.054, 6.176], [7.015, 5.874, 6.551], [8.949, 10.359, 5.635], [5.613, 8.324, 14.283], [7.37, 8.236, 5.509], [8.025, 0.682, 14.0], [3.783, 0.12, 7.204], [2.781, 4.407, 9.91], [3.461, 9.398, 6.173], [6.914, 7.871, 11.546], [7.291, 8.768, 8.715], [8.755, 1.414, 7.7], [0.2, 7.875, 13.708], [9.473, 1.892, 11.471], [7.76, 3.854, 10.18], [0.046, 9.208, 16.236], [4.02, 6.847, 11.516], [2.096, 7.242, 5.304], [6.136, 8.044, 7.825], [7.091, 1.838, 5.571], [10.191, 4.32, 17.332], [9.135, 4.276, 6.92], [0.604, 6.722, 5.791], [6.324, 7.329, 6.362], [3.176, 3.6, 8.556], [4.098, 0.599, 15.249], [8.753, 9.725, 13.75], [7.173, 2.406, 9.652], [7.843, 4.937, 8.938], [9.776, 2.42, 5.425], [7.44, 7.891, 10.031], [1.616, 8.4, 9.191], [1.421, 3.504, 6.59], [3.222, 7.095, 7.627], [9.184, 3.409, 10.88], [3.409, 7.758, 6.149], [8.639, 8.682, 7.756], [9.113, 8.155, 13.601], [4.869, 7.239, 5.64], [6.385, 9.336, 11.925], [10.0, 7.893, 5.526], [8.78, 8.806, 6.108], [3.006, 1.734, 12.876], [7.026, 10.352, 8.963], [6.776, 4.484, 11.297], [2.094, 1.651, 11.521], [5.39, 10.262, 17.849], [2.375, 3.112, 10.819], [5.224, 0.85, 6.98], [3.758, 9.966, 8.665], [0.524, 1.681, 11.889], [3.86, 5.298, 10.84], [0.204, 5.249, 5.171], [0.657, 6.54, 7.409], [2.821, 9.349, 9.823], [5.748, 2.313, 6.459], [9.164, 0.848, 10.249], [4.034, 9.804, 12.917], [3.671, 2.05, 19.478], [7.915, 2.385, 23.824], [6.152, 2.453, 20.193], [4.692, 7.947, 19.657], [7.371, 5.724, 18.446], [7.416, 9.192, 18.125], [8.995, 9.149, 19.454], [2.421, 0.111, 17.466], [2.665, 5.889, 23.818], [10.342, 7.317, 16.223], [10.356, 2.388, 23.767], [1.098, 9.334, 20.191], [7.917, 5.883, 23.819], [2.658, 9.388, 23.821], [10.31, 7.64, 21.81], [9.061, 7.637, 23.396], [1.641, 0.345, 14.634], [6.474, 9.384, 22.296], [1.059, 2.356, 20.191], [9.062, 0.634, 23.399], [1.025, 5.941, 20.24], [7.588, 4.131, 22.007], [1.017, 7.085, 17.922], [7.968, 0.789, 18.023], [3.808, 0.636, 23.397], [5.061, 0.635, 21.812], [7.59, 0.632, 22.011], [4.668, 4.065, 19.789], [5.061, 7.634, 21.81], [3.809, 7.638, 23.394], [3.811, 4.137, 23.398], [2.02, 0.538, 19.505], [6.297, 9.476, 20.16], [2.056, 4.335, 18.312], [1.225, 5.89, 22.291], [10.28, 7.504, 19.558], [3.801, 6.033, 19.608], [6.475, 5.884, 22.296], [7.589, 7.636, 22.009], [5.061, 4.135, 21.814], [10.312, 0.636, 21.811], [9.089, 2.908, 19.049], [10.358, 5.889, 23.764], [1.482, 3.996, 16.403], [3.427, 5.421, 16.385], [9.107, 5.718, 19.545], [2.339, 7.64, 22.002], [2.34, 0.639, 22.005], [3.691, 9.793, 19.877], [6.474, 2.382, 22.297], [8.925, 2.554, 16.966], [1.222, 9.389, 22.291], [3.704, 7.941, 17.816], [5.2, 0.732, 19.676], [10.353, 9.389, 23.766], [1.225, 2.388, 22.293], [2.664, 2.388, 23.822], [0.367, 2.16, 16.284], [1.159, 5.744, 15.318], [8.392, 1.434, 15.359], [6.337, 5.525, 20.186], [5.1, 9.384, 23.764], [9.062, 4.133, 23.394], [5.106, 2.384, 23.77], [5.107, 5.888, 23.77], [7.91, 9.385, 23.829], [2.34, 4.138, 22.007], [5.58, 4.394, 18.114], [0.195, 4.221, 19.444], [10.311, 4.134, 21.808], [3.942, 9.635, 16.657], [8.524, 1.601, 12.728], [9.17, 0.882, 19.732], [8.24, 7.495, 12.395], [7.207, 9.15, 16.238], [3.005, 6.94, 12.823], [6.334, 7.498, 18.548], [2.804, 8.186, 15.145], [4.478, 5.125, 13.968], [2.748, 6.246, 18.04], [0.213, 0.651, 18.416], [5.356, 3.784, 12.626], [5.617, 4.266, 15.987], [6.683, 3.614, 14.066], [2.977, 6.241, 14.732], [6.305, 6.147, 16.293], [3.629, 8.171, 10.64], [2.118, 9.004, 13.384], [6.875, 7.621, 15.387], [2.729, 2.844, 15.236], [2.354, 0.193, 10.715], [0.77, 0.342, 16.473], [8.83, 7.316, 17.642]]}, "structure_after_r2SCAN": {"cell_angstrom": [10.5, 10.5, 29.0], "elements": "Si Si O O O O Si Si O Si Si Si O O Si O O O O O Si Si Si O Si Si O O Si Si O Si O O O O O Si Si O O O O O O O O O O O Si O Si O O O Si O O O Si O O O O O O O O Si Si O O O O O Hf Hf Hf O O O Hf O O O O O Hf O Hf O Hf O O O O Hf O O Hf O Hf Hf Hf O O Hf Hf O Hf O O O O O Hf O O O O O Hf Hf Hf O Hf O Hf O O O O O O Hf O O O O O Hf O Hf O Po O O O O O O Ga O Po Po O Ga O O Po Ga O O Ga O", "tags": "1110111010001000001010101001111100010000111001100100101001011110011001011121111112121222212121211222122211121122221211122121211222111122222211211111111111111111111111", "positions_angstrom": [[3.031, 1.322, 14.501], [8.035, 1.106, 9.123], [1.82, 5.644, 9.48], [2.651, 1.291, 7.167], [7.744, 3.895, 16.797], [6.524, 0.42, 13.837], [5.696, 9.61, 13.318], [8.625, 1.405, 6.057], [8.858, 7.186, 14.803], [2.862, 2.906, 7.097], [1.826, 6.92, 8.45], [10.411, 3.842, 6.008], [5.675, 6.869, 11.701], [6.499, 3.457, 7.331], [7.624, 4.631, 7.375], [4.256, 3.054, 6.176], [7.015, 5.874, 6.551], [8.949, 10.359, 5.635], [5.75, 8.304, 14.294], [7.37, 8.236, 5.509], [8.146, 0.625, 13.967], [3.783, 0.12, 7.204], [2.797, 4.405, 9.913], [3.461, 9.398, 6.173], [6.981, 7.838, 11.525], [7.291, 8.768, 8.715], [8.755, 1.414, 7.7], [0.339, 7.878, 13.341], [9.517, 1.879, 11.439], [7.784, 3.846, 10.177], [0.278, 9.026, 16.133], [4.077, 6.807, 11.473], [2.096, 7.242, 5.304], [6.136, 8.044, 7.825], [7.091, 1.838, 5.571], [10.328, 4.237, 17.241], [9.135, 4.276, 6.92], [0.604, 6.722, 5.791], [6.324, 7.329, 6.362], [3.176, 3.6, 8.556], [4.222, 0.481, 15.2], [8.874, 9.676, 13.686], [7.186, 2.398, 9.65], [7.843, 4.937, 8.938], [9.776, 2.42, 5.425], [7.493, 7.873, 10.004], [1.614, 8.398, 9.178], [1.421, 3.504, 6.59], [3.222, 7.095, 7.627], [9.226, 3.39, 10.832], [3.409, 7.758, 6.149], [8.639, 8.682, 7.756], [9.264, 8.111, 13.498], [4.869, 7.239, 5.64], [6.496, 9.313, 11.913], [10.0, 7.893, 5.526], [8.78, 8.806, 6.108], [3.061, 1.655, 12.853], [7.026, 10.352, 8.963], [6.815, 4.45, 11.316], [2.133, 1.625, 11.515], [5.602, 10.117, 17.806], [2.425, 3.098, 10.828], [5.224, 0.85, 6.98], [3.758, 9.966, 8.665], [0.564, 1.671, 11.86], [3.904, 5.285, 10.778], [0.204, 5.249, 5.171], [0.657, 6.54, 7.409], [2.831, 9.326, 9.82], [5.748, 2.313, 6.459], [9.198, 0.834, 10.218], [4.156, 9.749, 12.873], [3.914, 1.891, 19.434], [8.158, 2.195, 23.789], [6.399, 2.284, 20.139], [4.91, 7.778, 19.64], [7.593, 5.566, 18.416], [7.641, 9.02, 18.106], [9.222, 8.98, 19.444], [2.66, -0.059, 17.415], [2.908, 5.7, 23.783], [10.496, 7.146, 16.239], [10.599, 2.198, 23.732], [1.333, 9.137, 20.151], [8.16, 5.694, 23.784], [2.901, 9.199, 23.787], [10.553, 7.451, 21.775], [9.304, 7.447, 23.362], [1.755, 0.257, 14.617], [6.717, 9.195, 22.262], [1.274, 2.159, 20.142], [9.305, 0.444, 23.364], [1.256, 5.767, 20.204], [7.83, 3.942, 21.972], [1.213, 6.943, 17.898], [8.193, 0.616, 18.036], [4.051, 0.446, 23.362], [5.303, 0.445, 21.777], [7.833, 0.443, 21.976], [4.905, 3.874, 19.772], [5.304, 7.444, 21.775], [4.051, 7.448, 23.359], [4.054, 3.947, 23.364], [2.268, 0.36, 19.457], [6.532, 9.307, 20.114], [2.209, 4.195, 18.244], [1.468, 5.7, 22.256], [10.54, 7.373, 19.59], [4.017, 5.868, 19.578], [6.718, 5.694, 22.261], [7.832, 7.446, 21.974], [5.303, 3.945, 21.779], [10.555, 0.446, 21.776], [9.342, 2.729, 19.016], [10.6, 5.699, 23.729], [1.624, 3.898, 16.349], [3.565, 5.328, 16.33], [9.336, 5.572, 19.497], [2.581, 7.45, 21.968], [2.583, 0.449, 21.97], [3.926, 9.626, 19.846], [6.717, 2.192, 22.262], [9.098, 2.427, 16.956], [1.465, 9.2, 22.257], [3.921, 7.799, 17.784], [5.446, 0.564, 19.642], [10.596, 9.2, 23.731], [1.468, 2.198, 22.259], [2.906, 2.199, 23.788], [0.555, 2.023, 16.32], [1.292, 5.665, 15.229], [8.555, 1.356, 15.323], [6.583, 5.318, 20.141], [5.342, 9.195, 23.73], [9.305, 3.944, 23.359], [5.348, 2.195, 23.736], [5.35, 5.699, 23.735], [8.153, 9.195, 23.795], [2.582, 3.948, 21.972], [5.697, 4.301, 18.055], [0.4, 4.065, 19.421], [10.554, 3.944, 21.774], [4.183, 9.472, 16.603], [8.578, 1.578, 12.693], [9.444, 0.693, 19.708], [8.288, 7.431, 12.372], [7.407, 9.051, 16.21], [3.098, 6.887, 12.791], [6.539, 7.328, 18.525], [2.969, 8.084, 15.114], [4.578, 5.026, 13.881], [2.956, 6.107, 18.027], [0.452, 0.411, 18.382], [5.471, 3.663, 12.654], [5.773, 4.205, 15.973], [6.813, 3.553, 14.044], [3.104, 6.144, 14.679], [6.507, 6.053, 16.178], [3.642, 8.137, 10.611], [2.265, 8.935, 13.396], [7.081, 7.552, 15.317], [2.891, 2.761, 15.193], [2.368, 0.159, 10.715], [0.965, 0.183, 16.477], [8.978, 7.167, 17.583]]}, "run_times": ["melt and quench of 2 cells with the learned potential PET-MAD, 64 runs (166 atoms): 2,006 to 6,921 s each on 4 vCPUs (AMD EPYC, Intel Xeon).", "r²SCAN relaxation, 128 runs (166 atoms): 451 to 1,874 s each on 16 vCPUs (AMD EPYC, Intel Xeon).", "HSE06 single point, 4 runs (166 atoms): 658 to 1,834 s each on 16 vCPUs (AMD EPYC, Intel Xeon)."]}